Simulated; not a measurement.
{"material": "amorphous SiO₂/largely crystalline HfO₂ with an oxide layer of 75% P and 25% Y", "family": "dipole layers between amorphous silica and largely crystalline hafnia", "design": {"dopant": "P", "codopant": "Y", "share": 25}, "added_cations_1e14_per_cm2": {"P": 5.44, "Y": 1.81}, "method": "Learned potentials made this structure. NEP89 quenched the two films, and PET-MAD relaxed them, and then, with every mass set to 25 u, melted the middle of the stack at 5000 K, held it at 3200 K for 4.5 ps, cooled it to 1400 K in 9 ps and then to 100 K, and relaxed it. r²SCAN at 500 eV (PAW, Γ point, dipole correction) then relaxed it for up to 12 steps, towards 0.12 eV/Å. Atoms tagged 0 stayed where the potentials put them, and those tagged 2 moved as one body. The undoped stacks' and crystalline oxides' values were calculated beforehand in the DFT code, with the same PAW files. A threshold shift is the vacuum step of a blank, which is the same stack with a layer of HfO₂, less this stack's. Each film's order is measured by the strongest Bragg peak of its outermost 12 cations, which is 1 in a perfect crystal. With only that many atoms, even a glass has a sizeable peak by chance. They are mostly atoms that are held during the melt, so either film can be less ordered nearer the layer. A cell counts only if a chain of bonds to oxygen joins the silica to the hafnia. By our own rule, a bond is within 1.25 times the sum of two covalent radii, or 3.1 Å for Ag, Cd, Hg, Tl, Pb, Bi and Po. This test wasn't applied to the blank's cells, or to those of the check against measurements. In trials with P alone, no chain of bonds joined the silica to the hafnia in 3 of 16 cells. The shift of such a cell is that of two separate faces with the oxide between them, and not of a bonded gate stack.", "check_against_measurements": "This method missed its check: for six elements, differences between mean shifts were 0.32 V off, where 0.25 was allowed and predicting no change gives 0.44. That supports a large change's direction, and not its size. The other quantities are unchecked. No measured shift was compared for P. Measured with Y alone, in other stacks: −0.14 V for 0.1 nm of its oxide, and −0.22 V for 0.7 nm (Zheng et al., IEEE Transactions on Electron Devices, 2022).", "limits": "There is no silicon channel, gate metal or fixed charge, and the layer was put at the interface by hand. The potentials have no explicit long-range electrostatics. PET-MAD's energies favour large dipoles more than r²SCAN's do, so it probably exaggerates differences between layers. The slab's free faces can set its gap. The melt's height is fixed by an assumed volume for each oxide, which the added thickness mostly repeats.", "zero_of_the_shifts": "The blank only adds HfO₂ to HfO₂, which should shift nothing, yet its vacuum step lies 0.26 ± 0.05 V from that of the stack with no layer, for an unknown cause. So the zero of these shifts is unsure by about that much, and those from the blank were mostly more negative than the measured ones.", "threshold_shift_of_all_cells_V": {"mean": -0.42, "standard_error": 0.111, "cells": 114, "mean_from_the_stack_with_no_layer": -0.139}, "r2SCAN": {"vacuum_step_hafnia_less_silica_eV": -2.345, "slab_gap_eV": 3.56, "highest_filled_state_shares": {"O": 0.95, "Si": 0.02, "Hf": 0.0, "P": 0.03, "Y": 0.0}, "lowest_empty_state_shares": {"O": 0.4, "Si": 0.0, "Hf": 0.6, "P": 0.0, "Y": 0.0}, "threshold_shift_V": 0.883, "largest_force_left_eV_per_angstrom": 0.45, "dopants": {"P": {"effective_coordination_number": 3.91, "oxygen_bond_angstrom": 1.536, "share_of_its_oxygens_on_Si": 0.22, "share_of_its_oxygens_on_Hf": 0.52}, "Y": {"effective_coordination_number": 5.52, "oxygen_bond_angstrom": 2.301, "share_of_its_oxygens_on_Si": 0.27, "share_of_its_oxygens_on_Hf": 0.36}}, "strongest_Bragg_peak_of_the_outermost": {"Hf": 1.0, "Si": 0.71}, "fewest_bonds_to_cut_to_part_the_films": 5, "Si_O_Si_bridges": 45, "oxygens_on_one_Si": 7, "O_O_bonds": 0}, "structure_from_the_learned_potentials": {"cell_angstrom": [10.5, 10.5, 30.0], "elements": "O Si O O O O O O O O O O O Si Si Si O O Si Si O O O O Si Si O Si Si O Si O Si O O O O Si O Si Si O O O Si O O O O O Si O O O O O O O Si O Si O Si O O Si Si Si Si O O O Hf O O Hf Hf O O O O O O O O O O O O Hf O O O Hf O Hf O O O O O O Hf O Hf O O Hf Hf Hf O O Hf O O O Hf Hf O O O O Hf O Hf Hf O Hf O Hf O Hf O O Hf Hf O O O Hf O O O Hf O O O O O P O O O O P O O O O P P O P O O O O Y Y P", "tags": "01100111000100001100110111110001100100111000001010010110000111100011001111121122222111212221111211212221112211212222112211212122112221122211121211111111111111111111111111", "positions_angstrom": [[9.02, 7.674, 6.107], [7.506, 8.501, 12.284], [3.703, 7.322, 10.586], [6.569, 7.898, 8.717], [5.704, 0.952, 7.759], [1.709, 9.088, 12.796], [6.106, 7.748, 11.683], [2.446, 1.864, 9.698], [7.184, 9.766, 6.169], [5.627, 4.313, 5.541], [6.888, 3.154, 7.426], [1.217, 3.599, 11.557], [9.786, 10.264, 6.067], [10.114, 6.482, 6.445], [3.222, 9.884, 6.387], [6.782, 3.162, 5.798], [8.359, 7.515, 13.273], [0.09, 7.815, 14.45], [4.653, 4.762, 6.807], [9.652, 3.538, 6.082], [5.597, 5.595, 10.382], [1.33, 6.142, 10.718], [3.261, 10.345, 7.939], [5.583, 3.026, 9.759], [4.909, 6.748, 11.529], [2.623, 6.375, 9.811], [2.125, 9.892, 10.294], [9.602, 6.606, 13.766], [9.175, 4.836, 8.704], [6.327, 1.685, 5.307], [5.993, 0.391, 6.235], [7.07, 10.269, 9.976], [2.52, 10.135, 11.875], [0.166, 2.249, 5.94], [3.303, 5.57, 6.382], [10.243, 5.642, 12.631], [5.41, 5.811, 7.773], [2.508, 6.942, 6.799], [4.099, 9.931, 12.21], [4.538, 4.121, 10.366], [7.737, 8.858, 9.432], [2.224, 7.022, 8.392], [3.272, 8.268, 6.307], [9.987, 6.098, 8.037], [8.67, 9.215, 6.598], [1.891, 0.118, 5.766], [8.278, 8.091, 10.733], [4.352, 3.371, 7.643], [6.426, 9.293, 13.448], [10.084, 5.055, 5.635], [0.534, 0.724, 6.469], [9.79, 4.557, 10.163], [1.067, 7.062, 6.088], [2.165, 1.204, 12.197], [4.442, 5.716, 12.609], [8.748, 9.251, 8.219], [8.274, 3.358, 5.226], [9.363, 3.619, 7.665], [5.638, 2.512, 8.232], [3.79, 3.252, 11.507], [5.42, 10.45, 12.997], [2.64, 7.077, 14.433], [0.37, 4.965, 11.285], [4.597, 10.316, 5.667], [0.81, 0.624, 8.099], [6.348, 6.304, 8.972], [2.352, 2.49, 11.225], [1.686, 8.31, 14.227], [2.168, 0.381, 8.989], [7.698, 5.417, 8.968], [4.817, 1.757, 16.594], [3.334, 4.902, 9.595], [0.043, 7.473, 19.235], [8.936, 8.981, 18.914], [7.82, 1.144, 20.524], [1.926, 0.687, 24.342], [1.878, 9.851, 20.663], [8.695, 6.626, 20.115], [3.675, 7.086, 24.773], [3.675, 9.893, 24.714], [7.174, 9.895, 24.722], [7.177, 1.836, 24.772], [3.676, 4.644, 24.719], [3.35, 0.627, 20.064], [7.174, 3.766, 21.011], [0.695, 9.094, 17.382], [8.916, 4.69, 22.766], [3.476, 5.82, 20.328], [8.924, 7.412, 22.958], [8.925, 0.69, 24.344], [5.424, 9.938, 22.76], [5.607, 0.94, 19.158], [0.497, 5.734, 20.132], [5.233, 10.032, 20.585], [0.066, 8.625, 21.123], [1.926, 5.938, 24.346], [9.752, 6.69, 17.542], [7.164, 5.244, 17.015], [8.914, 9.939, 22.76], [3.193, 8.518, 17.232], [7.173, 4.646, 24.727], [5.424, 4.69, 22.765], [5.427, 0.689, 24.346], [5.285, 3.4, 19.037], [5.221, 4.66, 20.628], [5.294, 8.676, 19.117], [3.675, 1.834, 24.772], [0.176, 3.275, 23.246], [9.185, 4.798, 16.815], [1.967, 4.413, 20.619], [1.923, 4.686, 22.764], [4.945, 6.383, 17.402], [3.677, 8.524, 23.243], [1.926, 2.159, 22.954], [5.426, 7.411, 22.96], [1.923, 9.935, 22.759], [3.739, 7.292, 18.867], [9.13, 4.716, 20.582], [0.173, 9.894, 24.712], [0.176, 7.086, 24.772], [3.639, 3.381, 21.186], [0.339, 0.552, 20.265], [0.176, 8.523, 23.242], [1.955, 8.206, 19.475], [7.176, 3.28, 23.249], [9.124, 10.188, 20.624], [7.177, 7.088, 24.774], [3.676, 3.275, 23.246], [0.19, 3.473, 21.144], [7.129, 2.446, 19.25], [0.177, 1.835, 24.771], [8.924, 5.94, 24.349], [5.428, 2.162, 22.96], [3.725, 8.809, 21.185], [7.185, 7.754, 19.35], [5.427, 5.939, 24.35], [8.926, 2.163, 22.958], [0.174, 4.644, 24.717], [7.115, 8.968, 21.006], [3.91, 1.778, 18.445], [6.02, 6.274, 19.89], [1.926, 7.409, 22.956], [2.262, 5.948, 17.986], [7.175, 8.528, 23.246], [7.703, 1.511, 17.57], [9.192, 5.74, 15.052], [0.626, 4.26, 17.137], [7.116, 7.714, 17.164], [8.982, 2.87, 15.937], [5.372, 1.997, 15.197], [8.9, 0.262, 15.811], [1.944, 9.55, 15.328], [8.288, 10.06, 12.122], [2.996, 4.222, 16.285], [7.592, 0.635, 11.232], [8.362, 1.816, 10.863], [6.933, 1.675, 15.192], [4.85, 0.855, 14.263], [2.512, 0.422, 17.432], [8.22, 1.574, 16.141], [2.092, 4.526, 17.446], [2.462, 3.509, 18.663], [2.116, 9.536, 16.898], [5.973, 6.519, 15.176], [8.682, 3.872, 18.815], [5.112, 3.354, 14.648], [6.229, 0.972, 11.987], [9.241, 8.619, 16.421], [4.078, 5.47, 14.71], [6.292, 6.458, 16.647]]}, "structure_after_r2SCAN": {"cell_angstrom": [10.5, 10.5, 30.0], "elements": "O Si O O O O O O O O O O O Si Si Si O O Si Si O O O O Si Si O Si Si O Si O Si O O O O Si O Si Si O O O Si O O O O O Si O O O O O O O Si O Si O Si O O Si Si Si Si O O O Hf O O Hf Hf O O O O O O O O O O O O Hf O O O Hf O Hf O O O O O O Hf O Hf O O Hf Hf Hf O O Hf O O O Hf Hf O O O O Hf O Hf Hf O Hf O Hf O Hf O O Hf Hf O O O Hf O O O Hf O O O O O P O O O O P O O O O P P O P O O O O Y Y P", "tags": "01100111000100001100110111110001100100111000001010010110000111100011001111121122222111212221111211212221112211212222112211212122112221122211121211111111111111111111111111", "positions_angstrom": [[9.02, 7.674, 6.107], [7.431, 8.51, 12.324], [3.639, 7.252, 10.708], [6.569, 7.898, 8.717], [5.704, 0.952, 7.759], [1.611, 8.9, 12.61], [6.048, 7.58, 11.936], [2.394, 1.833, 9.708], [7.184, 9.766, 6.169], [5.627, 4.313, 5.541], [6.888, 3.154, 7.426], [1.206, 3.546, 11.599], [9.786, 10.264, 6.067], [10.114, 6.482, 6.445], [3.222, 9.884, 6.387], [6.782, 3.162, 5.798], [8.382, 7.633, 13.359], [0.168, 7.543, 14.355], [4.653, 4.762, 6.807], [9.652, 3.538, 6.082], [5.656, 5.667, 10.296], [1.273, 6.083, 10.663], [3.261, 10.345, 7.939], [5.528, 3.072, 9.785], [4.932, 6.612, 11.464], [2.611, 6.319, 9.813], [2.077, 9.813, 10.208], [9.536, 6.512, 13.64], [9.175, 4.836, 8.704], [6.327, 1.685, 5.307], [5.993, 0.391, 6.235], [7.066, 10.276, 9.943], [2.42, 10.023, 11.782], [0.166, 2.249, 5.94], [3.303, 5.57, 6.382], [10.114, 5.574, 12.493], [5.41, 5.811, 7.773], [2.508, 6.942, 6.799], [4.007, 9.848, 12.105], [4.502, 4.088, 10.628], [7.717, 8.857, 9.421], [2.224, 7.022, 8.392], [3.272, 8.268, 6.307], [9.987, 6.098, 8.037], [8.67, 9.215, 6.598], [1.891, 0.118, 5.766], [8.137, 8.075, 10.774], [4.352, 3.371, 7.643], [6.338, 9.335, 13.426], [10.084, 5.055, 5.635], [0.534, 0.724, 6.469], [9.793, 4.435, 10.12], [1.067, 7.062, 6.088], [1.993, 1.054, 12.17], [4.548, 5.211, 12.234], [8.748, 9.251, 8.219], [8.274, 3.358, 5.226], [9.363, 3.619, 7.665], [5.638, 2.512, 8.232], [3.742, 2.976, 11.572], [5.302, 10.424, 12.876], [2.742, 6.895, 14.068], [0.354, 4.877, 11.223], [4.597, 10.316, 5.667], [0.81, 0.624, 8.099], [6.348, 6.304, 8.972], [2.276, 2.368, 11.251], [1.71, 8.092, 14.003], [2.168, 0.381, 8.989], [7.698, 5.417, 8.968], [4.755, 1.636, 16.43], [3.34, 4.849, 9.728], [-0.035, 7.266, 18.933], [8.82, 8.755, 18.595], [7.73, 0.924, 20.235], [1.824, 0.448, 24.016], [1.789, 9.599, 20.339], [8.502, 6.367, 19.824], [3.573, 6.847, 24.447], [3.572, 9.654, 24.388], [7.071, 9.656, 24.396], [7.074, 1.598, 24.446], [3.573, 4.405, 24.393], [3.255, 0.384, 19.81], [7.06, 3.564, 20.696], [0.626, 8.859, 17.103], [8.813, 4.452, 22.44], [3.342, 5.592, 20.055], [8.822, 7.173, 22.632], [8.822, 0.451, 24.018], [5.322, 9.7, 22.434], [5.494, 0.77, 18.928], [0.363, 5.495, 19.793], [5.146, 9.793, 20.269], [-0.049, 8.376, 20.803], [1.823, 5.699, 24.02], [9.632, 6.469, 17.29], [7.057, 5.05, 16.783], [8.812, 9.7, 22.434], [3.134, 8.313, 17.006], [7.071, 4.407, 24.401], [5.322, 4.451, 22.439], [5.324, 0.45, 24.019], [5.188, 3.217, 18.74], [5.098, 4.46, 20.301], [5.232, 8.512, 18.762], [3.573, 1.595, 24.446], [0.074, 3.036, 22.92], [9.072, 4.58, 16.564], [1.853, 4.194, 20.294], [1.821, 4.447, 22.437], [4.811, 6.188, 16.913], [3.575, 8.285, 22.917], [1.824, 1.921, 22.628], [5.323, 7.172, 22.634], [1.82, 9.696, 22.433], [3.713, 7.036, 18.56], [9.025, 4.492, 20.272], [0.071, 9.655, 24.385], [0.074, 6.847, 24.446], [3.535, 3.148, 20.845], [0.24, 0.288, 19.95], [0.074, 8.284, 22.916], [1.875, 7.931, 19.198], [7.073, 3.041, 22.923], [9.016, 9.955, 20.3], [7.074, 6.849, 24.448], [3.574, 3.036, 22.92], [0.09, 3.242, 20.829], [7.02, 2.229, 18.968], [0.075, 1.596, 24.445], [8.822, 5.701, 24.023], [5.325, 1.923, 22.634], [3.646, 8.552, 20.862], [7.085, 7.535, 18.997], [5.324, 5.7, 24.024], [8.823, 1.924, 22.632], [0.072, 4.405, 24.391], [7.017, 8.713, 20.686], [3.786, 1.581, 18.218], [5.741, 6.11, 19.432], [1.823, 7.17, 22.63], [2.214, 5.712, 17.673], [7.073, 8.29, 22.92], [7.652, 1.246, 17.34], [9.039, 5.604, 14.858], [0.524, 4.068, 16.838], [7.018, 7.517, 16.804], [8.875, 2.651, 15.696], [5.324, 1.872, 15.042], [8.859, 0.044, 15.564], [1.964, 9.332, 15.091], [8.217, 10.068, 12.125], [2.862, 3.988, 15.934], [7.54, 0.634, 11.212], [8.306, 1.826, 10.889], [6.842, 1.402, 14.998], [4.664, 0.833, 14.098], [2.422, 0.205, 17.2], [8.156, 1.334, 15.904], [1.996, 4.306, 17.118], [2.356, 3.286, 18.334], [2.054, 9.316, 16.657], [6.014, 6.246, 14.797], [8.575, 3.646, 18.513], [5.207, 3.267, 14.545], [6.134, 0.944, 11.898], [9.156, 8.38, 16.084], [4.069, 5.225, 14.489], [6.228, 6.246, 16.289]]}, "notes_on_the_results": {"note": "This is one small cell. Its step scatters from cell to cell by 0.6 to 1.2 V, depending on the layer, so only the mean of many is a prediction. A state's shares are as the DFT code divides it among the atoms, and another division would give other shares. In 26 of the 114 cells in the mean, cutting 3 bonds or fewer would part the two films. The other 88 have a mean shift of −0.44 ± 0.13 V."}, "run_times": ["melt and quench of 2 cells with the learned potential PET-MAD, 64 runs (170 atoms): 2,610 to 5,539 s each on 4 vCPUs (AMD EPYC, Intel Xeon).", "r²SCAN relaxation, 128 runs (170 atoms): 126 to 662 s each on 16 vCPUs (AMD EPYC, Intel Xeon).", "HSE06 single point, 3 runs (170 atoms): 481 to 887 s each on 16 vCPUs (AMD EPYC, Intel Xeon)."]}